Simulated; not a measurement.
{"molecule": "TaF3Cl", "what": "The cross section and rate for the ionisation of chlorotrifluorotantalum by electrons, with its polarisability, in the gas", "formula": "ClF3Ta", "about": "Each species is calculated as one molecule in vacuum, in its lowest form found. Molecules are chosen to fill series, and some have never been made.", "series": ["The ions of MF3Cl, in the gas", "The ions of TaF3X, in the gas", "The ions of TaFₙCl, in the gas", "The ions of TaF₄₋ₙClₙ, in the gas", "The ions of TaF3Clₙ, in the gas"], "method": {"structure": "The lowest form found of the neutral, a doublet, from starts that the learned potential OrbMol-v2 proposed. It was relaxed in ωB97X-D3(BJ), in PySCF.", "cross_section": "The binary-encounter-Bethe (BEB) model of Kim and Rudd (Phys. Rev. A 50, 3954), a formula with no fitted constant, on the binding and kinetic energies of Hartree–Fock orbitals from PySCF 2.15.1. Those are in def2-TZVP. The level with the largest share (98%) of the orbital that ωB97X-D3(BJ)'s ion lacks is moved to ωB97M-V's vertical ionisation energy, as is any that lies above that, and the others keep Hartree–Fock's energies, which are often too deep. The rates depend strongly on those levels, so they're rougher than the peak. It's the total over all the ions that a collision gives, but leaves out excitation followed by autoionisation. Orbitals of like energies are listed together. Atoms beyond Ne have that basis uncontracted, and SBKJC core potentials, after Huo and Kim (Chem. Phys. Lett. 319, 576). Ionisation from those cores is left out.", "on_G₀W₀'s_levels": "The same sum, on ωB97X-D3(BJ)'s orbitals in that basis, with their binding energies from PySCF's G₀W₀ (density-fitted, by analytic continuation), and with no level moved. Each estimates a band of the photoelectron spectrum, without spin–orbit coupling, though beyond about 20 eV a real band often breaks up into satellites. Levels that DFT puts deeper than 40 eV only keep DFT's energies, and are marked so. A level's make-up is Löwdin's, in the free atoms' orbitals. Each spin has levels of its own, which only roughly stand for the ion's multiplets.", "dipole_and_polarisability": "ωB97M-V without its VV10 term, in PySCF, with all electrons in x2c-TZVPPall and diffuse functions. The polarisability is the electronic part alone, from the dipole in small static fields."}, "checks_against_measurements": ["On 1 measured peak cross section of a transition metal's compound, BEB on Hartree–Fock's levels is off by 0.30 Å² (2.0%), but that is too few to judge. BEB on G₀W₀'s levels is off by 9.7%.", "The rates, and the cross sections away from the peak, aren't checked.", "On 23 measured first photoelectron bands of transition metals' compounds (mostly closed shells), G₀W₀ is off by a mean of 0.25 eV (2.6%) and at most 0.7 eV, which passes the limit of 5% that was set beforehand. Their deeper levels aren't checked.", "On 16 measured polarisabilities (of hydrides, halides, three metallocenes and OsO4), ωB97M-V is off by a mean of 0.31 Å³ (3.6%), which passes the limit of 6% that was set beforehand, as do its trends. It had no case like this one, so this counts as unchecked."], "vertical_ionisation_energy_eV": {"ωB97M-V": 8.74, "PBE0-D3(BJ)": 8.69, "r²SCAN-D4": 8.58, "B2GP-PLYP-D3(BJ)": 8.59, "CCSD(T)": 8.62}, "Hartree–Fock_orbitals_[binding_eV,kinetic_eV,electrons]": [[10.4, 46.5, 1, "moved to the ionisation energy"], [13.6, 24.6, 3], [14.0, 25.8, 1], [15.0, 28.7, 2], [17.8, 83.8, 4], [18.1, 84.0, 3], [18.4, 79.0, 2], [18.9, 78.7, 4], [19.2, 75.6, 3], [20.0, 79.2, 2], [30.0, 15.9, 2], [42.3, 106.2, 4], [43.2, 104.6, 2], [51.4, 48.1, 1], [53.1, 47.6, 3], [53.9, 47.3, 2], [91.6, 36.0, 2], [715.9, 1013.4, 6]], "BEB_cross_section_Å²": {"10 eV": 0.0903, "12 eV": 0.235, "15 eV": 0.609, "20 eV": 1.97, "30 eV": 4.87, "50 eV": 7.7, "70 eV": 8.75, "100 eV": 9.08, "200 eV": 7.95, "500 eV": 5.08, "1000 eV": 3.19}, "its_peak": {"eV": 98, "Å²": 9.08}, "BEB_rate_coefficient_for_Maxwellian_electrons_m³_per_s": {"kT = 2 eV": {"value": 1.4e-16, "with_the_methods'_highest_and_lowest_ionisation_energies": [1.4e-16, 1.5e-16]}, "kT = 3 eV": {"value": 1.1e-15, "with_the_methods'_highest_and_lowest_ionisation_energies": [1.1e-15, 1.1e-15]}, "kT = 5 eV": {"value": 7.8e-15, "with_the_methods'_highest_and_lowest_ionisation_energies": [7.8e-15, 8e-15]}, "kT = 10 eV": {"value": 4.8e-14, "with_the_methods'_highest_and_lowest_ionisation_energies": [4.8e-14, 4.8e-14]}}, "on_G₀W₀'s_levels": {"G₀W₀_levels_[binding_eV,kinetic_eV,electrons,make-up]": [[8.6, 46.1, 1, "62% Ta 5d"], [12.8, 27.2, 3, "89% Cl 3p"], [13.0, 26.9, 1, "85% Cl 3p"], [14.0, 32.5, 2, "77% Cl 3p"], [15.4, 85.8, 3, "98% F 2p"], [15.7, 84.4, 4, "96% F 2p"], [16.1, 78.0, 2, "90% F 2p"], [16.5, 76.9, 3, "83% F 2p"], [16.9, 75.3, 4, "81% F 2p"], [17.5, 79.8, 2, "83% F 2p"], [25.3, 16.0, 2, "90% Cl 3s"], [36.4, 108.6, 4, "90% F 2s"], [37.0, 105.9, 2, "87% F 2s"], [47.3, 46.9, 2, "96% Ta 5p", "DFT's"], [48.1, 46.7, 4, "95% Ta 5p", "DFT's"], [82.1, 36.5, 2, "98% Ta 5s", "DFT's"], [674.3, 1012.9, 6, "100% F 1s", "DFT's"]], "BEB_cross_section_Å²": {"10 eV": 0.11, "12 eV": 0.263, "15 eV": 0.855, "20 eV": 2.89, "30 eV": 6.25, "50 eV": 9.37, "70 eV": 10.5, "100 eV": 10.7, "200 eV": 9.26, "500 eV": 5.84, "1000 eV": 3.65}, "its_peak": {"eV": 93, "Å²": 10.8}, "BEB_rate_coefficient_for_Maxwellian_electrons_m³_per_s": {"kT = 2 eV": 1.8e-16, "kT = 3 eV": 1.5e-15, "kT = 5 eV": 1e-14, "kT = 10 eV": 6.1e-14}, "agreement": "Its first level, at 8.55 eV, is 2% below ωB97M-V's vertical ionisation energy without its spin–orbit shift. Its peak is 18% above that on Hartree–Fock's levels, and its rate at kT = 3 eV is 35% above theirs."}, "in_ωB97M-V": {"dipole_moment_D": 0.28, "mean_polarisability_Å³": 8.06}, "atoms_in_ωB97X-D3(BJ)_Å": "Ta 0.000 0.000 0.000; F 0.368 -1.696 -0.692; F 0.751 1.710 -0.053; F 0.421 -0.381 1.782; Cl -1.944 0.436 -1.128", "run_times": ["ωB97X-D3(BJ) relaxations of a neutral species, with its vibrations, and its single points in four functionals and with spin–orbit coupling, and its ions at that structure, its Hartree–Fock orbitals and its dipole in small fields, in PySCF (5 atoms): 573 s on 8 vCPUs (AMD EPYC).", "ωB97X-D3(BJ) single points of a neutral and its cation, with the neutral's Hartree–Fock orbitals and G0W0 levels, in PySCF (5 atoms): 78 s on 4 vCPUs (Intel Xeon)."]}